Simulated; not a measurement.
{"material": "Ti(0001) on LaScO₃(001) (orthorhombic perovskite structure)", "family": "metal films on oxides and halides", "design": {"metal": "Ti(0001)", "substrate": "LaScO3(001)"}, "interface": "Ti(0001) on LaScO₃(001) (orthorhombic perovskite structure)", "metal_structure": "hcp", "model": "A clean film on a clean face, at 0 K. It is strained to a common cell with at least six of its atoms to a layer, and never to a smaller one or a multiple of that, even where the two lattices match, so it usually meets the face at many different sites. The work of adhesion is the work to part them, or twice the metal's surface energy if that is less. The contact angle follows from it by the Young–Dupré equation.", "method": "r²SCAN+rVV10 with PAW at 450 eV, in the DFT code. The learned potential PET-MAD searched for the face's reconstruction and the film's placing, and DFT relaxed the lowest that it found, with the ceramic's lower half held and the film's outer layers rigid. There is no dipole correction. Each material's crystal and surface energy, and an insulator's band edges, were calculated once beforehand, and aren't among this design's timed runs.", "check_against_measurements": {"summary": "The work of adhesion was compared with published wetting, mostly read at second hand (Harding 1970, Ogino 1973, Li 1992, Gladkikh 2015, and others). Nearly all is of liquid drops, whose works were divided by 0.78, the median ratio of the liquids' measured tensions to the calculated surface energies. On 46 pairs, changes were 0.73 J/m² off, against 0.84 for predicting none, but changes of substrate alone were no better than predicting none, and Fe, Co and Ni on silica came out about 1 J/m² too low. So the least change is supported only for a change of metal. A single contact angle, fitted to all pairs, does better, at 0.60. Pairs that reacted in the laboratory were left out, though some are allowed here, such as Ti on MgO. The angle was not scored, and the height and the barrier are unchecked. Three pairs that were found later, on Y₂O₃ and BaTiO₃, were missed by 0.4 to 0.6 J/m², and leave those figures nearly as they are. Only 16 of the listed crystals were compared, so the rest are unchecked, as are films of Sb, Bi and compounds.", "properties": {"work of adhesion": {"bar": "missed, with an error in a change of 0.73 J/m² where at most 0.45 was allowed, and 73% of signs right where 80% were needed", "least_change_taken_as_resolved": "0.8 J/m²"}}, "failed": {"a work of adhesion's change between two substrates": "an error in a change of 0.68 J/m², against a bar of 0.45 and 0.60 for predicting no change"}}, "work_of_adhesion_J_per_m2": 2.4, "work_to_part_J_per_m2": 2.4, "work_to_part_before_sides_relax_J_per_m2": 4.54, "work_to_part_by_PET_MAD_J_per_m2": 2.29, "given_back_as_sides_relax_J_per_m2": {"film": 0.15, "ceramic": 1.99}, "contact_angle_degrees": 90, "metal_surface_energy_J_per_m2": 2.4, "ceramic_surface_energy_mean_of_both_faces_J_per_m2": 1.52, "first_layer_above_highest_ceramic_atom_angstrom": 1.25, "first_layer_to_nearest_ceramic_atom": {"Ti–O": {"least_angstrom": 1.98, "mean_angstrom": 2.34, "film_atoms": 12, "film_atoms_near_the_least": 10, "near_means_within_angstrom": 0.35}, "Ti–La": {"least_angstrom": 3.05, "mean_angstrom": 3.39, "film_atoms": 12, "film_atoms_near_the_least": 7, "near_means_within_angstrom": 0.35}, "Ti–Sc": {"least_angstrom": 2.78, "mean_angstrom": 3.34, "film_atoms": 12, "film_atoms_near_the_least": 4, "near_means_within_angstrom": 0.35}}, "in_the_top_angstrom_of_a_cell_of_the_bare_face": "3 O, 2 La and 2 Sc", "area_angstrom2": 93.2, "film_principal_strains": [0.061, -0.0137], "angle_as_laid_between_film_shortest_in_plane_bond_and_face_shortest_repeat_degrees": 0.0, "k_mesh": [5, 2, 1], "electron_barrier_with_HSE06_edges_eV": 1.09, "ceramic_HSE06_gap_on_its_mesh_eV": 5.86, "barrier_range_over_the_middle_atoms_eV": 0.54, "barrier_definition": "The bulk's HSE06 conduction edge, lined up on the electrostatic potential at the slab's middle atoms, less the slab's r²SCAN+rVV10 Fermi level. The range is the span of those atoms' line-ups. That span is between single sites of a thin, relaxed slab, and isn't the mean's error. In 173 test designs the innermost atoms alone moved the mean by at most about 0.25 eV.", "bulk_HSE06_and_r2SCAN_edges_seconds_on_16_CPUs": 309, "crystals": ["LaScO₃ is indexed in Pnma, with a = 5.776 Å, b = 8.071 Å, c = 5.665 Å, as DFT relaxed it. It started from the Crystallography Open Database's entry 1532823, which PET-MAD relaxed first."], "structure_relaxed_by_PET_MAD": {"cell_angstrom": [[5.776, 0.0, 0.0], [0.0, 16.143, 0.0], [0.0, 0.0, 30.022]], "elements": ["O", "O", "O", "O", "O", "O", "La", "La", "Sc", "Sc", "Sc", "Sc", "La", "La", "O", "O", "O", "O", "O", "O", "O", "O", "O", "O", "O", "O", "La", "La", "Sc", "Sc", "Sc", "Sc", "La", "La", "O", "O", "O", "O", "O", "O", "O", "O", "O", "O", "O", "O", "La", "La", "Sc", "Sc", "Sc", "Sc", "La", "La", "O", "O", "O", "O", "O", "O", "O", "O", "O", "O", "O", "O", "La", "La", "Sc", "Sc", "Sc", "Sc", "La", "La", "O", "O", "O", "O", "O", "O", "Ti", "Ti", "Ti", "Ti", "Ti", "Ti", "Ti", "Ti", "Ti", "Ti", "Ti", "Ti", "Ti", "Ti", "Ti", "Ti", "Ti", "Ti", "Ti", "Ti", "Ti", "Ti", "Ti", "Ti", "Ti", "Ti", "Ti", "Ti", "Ti", "Ti", "Ti", "Ti", "Ti", "Ti", "Ti", "Ti", "Ti", "Ti", "Ti", "Ti", "Ti", "Ti", "Ti", "Ti", "Ti", "Ti", "Ti", "Ti"], "positions_angstrom": [[3.713, 4.114, 5.5], [3.713, 12.186, 5.5], [3.713, 8.003, 5.502], [3.713, 16.075, 5.502], [0.271, 2.022, 5.806], [0.271, 10.094, 5.806], [2.697, 6.058, 6.321], [2.697, 14.129, 6.321], [5.529, 0.083, 6.372], [5.529, 8.155, 6.372], [5.529, 3.96, 6.371], [5.529, 12.032, 6.371], [2.684, 2.023, 6.149], [2.684, 10.094, 6.149], [0.149, 6.058, 6.53], [0.149, 14.13, 6.53], [1.631, 3.757, 7.514], [1.631, 11.828, 7.514], [1.63, 0.295, 7.516], [1.63, 8.366, 7.516], [4.666, 3.684, 8.126], [4.666, 11.755, 8.126], [4.666, 0.357, 8.128], [4.666, 8.428, 8.128], [3.124, 6.056, 8.607], [3.124, 14.128, 8.607], [0.253, 2.021, 9.157], [0.253, 10.093, 9.157], [2.876, 16.142, 9.166], [2.876, 8.07, 9.166], [2.877, 4.042, 9.165], [2.877, 12.114, 9.165], [5.584, 6.056, 9.18], [5.584, 14.127, 9.18], [2.703, 2.02, 9.693], [2.703, 10.092, 9.693], [1.18, 4.453, 10.339], [1.18, 12.525, 10.339], [1.18, 7.654, 10.339], [1.18, 15.725, 10.339], [4.034, 4.41, 10.915], [4.065, 12.54, 10.874], [4.027, 7.704, 10.915], [4.034, 15.796, 10.923], [5.58, 2.018, 11.574], [5.592, 10.074, 11.519], [2.646, 6.063, 11.907], [2.636, 14.16, 11.843], [5.749, 16.152, 12.029], [5.76, 8.059, 12.002], [5.746, 4.051, 11.998], [5.74, 12.091, 11.985], [3.086, 2.022, 12.062], [3.074, 10.016, 12.036], [0.202, 6.049, 12.478], [0.192, 14.118, 12.5], [1.652, 3.58, 13.319], [1.582, 11.588, 13.384], [1.62, 0.445, 13.383], [1.657, 8.524, 13.326], [4.488, 3.653, 13.728], [4.47, 11.561, 13.591], [4.525, 0.371, 13.792], [4.529, 8.38, 13.72], [2.993, 6.071, 14.276], [3.069, 14.128, 14.189], [5.99, 2.083, 14.72], [5.887, 10.0, 14.734], [2.879, -0.096, 15.029], [2.904, 7.984, 15.03], [2.886, 4.215, 14.906], [2.969, 12.234, 14.724], [5.601, 6.092, 14.814], [5.585, 14.238, 14.788], [2.391, 1.606, 16.245], [3.645, 9.593, 16.281], [1.069, 4.331, 16.229], [2.204, 12.285, 16.548], [1.032, 7.886, 16.165], [1.269, 15.151, 16.334], [2.205, 8.88, 17.668], [5.126, 8.564, 17.473], [3.825, 11.326, 17.533], [2.452, 14.028, 17.565], [6.652, 11.544, 17.769], [5.21, 14.338, 17.714], [4.045, 17.099, 17.63], [2.391, 19.469, 17.564], [6.86, 16.747, 17.564], [5.29, 19.811, 17.595], [3.951, 22.237, 17.898], [6.929, 22.265, 17.537], [3.746, 7.912, 19.877], [6.621, 7.707, 19.832], [5.285, 10.323, 19.775], [3.911, 13.107, 19.818], [2.42, 10.583, 19.858], [6.754, 13.302, 19.848], [5.352, 15.92, 19.866], [3.866, 18.619, 19.823], [2.52, 15.874, 19.758], [6.735, 18.528, 19.77], [5.428, 21.229, 19.909], [2.42, 21.157, 19.876], [2.42, 8.886, 22.209], [5.308, 8.886, 22.209], [3.864, 11.577, 22.209], [2.42, 14.267, 22.209], [6.752, 11.577, 22.209], [5.308, 14.267, 22.209], [3.864, 16.958, 22.209], [2.42, 19.648, 22.209], [6.752, 16.958, 22.209], [5.308, 19.648, 22.209], [3.864, 22.339, 22.209], [6.752, 22.339, 22.209], [3.864, 7.99, 24.522], [6.752, 7.99, 24.522], [5.308, 10.68, 24.522], [3.864, 13.37, 24.522], [2.42, 10.68, 24.522], [6.752, 13.37, 24.522], [5.308, 16.061, 24.522], [3.864, 18.751, 24.522], [2.42, 16.061, 24.522], [6.752, 18.751, 24.522], [5.308, 21.442, 24.522], [2.42, 21.442, 24.522]]}, "structure_relaxed_by_DFT": {"cell_angstrom": [[5.776, 0.0, 0.0], [0.0, 16.143, 0.0], [0.0, 0.0, 30.022]], "elements": ["O", "O", "O", "O", "O", "O", "La", "La", "Sc", "Sc", "Sc", "Sc", "La", "La", "O", "O", "O", "O", "O", "O", "O", "O", "O", "O", "O", "O", "La", "La", "Sc", "Sc", "Sc", "Sc", "La", "La", "O", "O", "O", "O", "O", "O", "O", "O", "O", "O", "O", "O", "La", "La", "Sc", "Sc", "Sc", "Sc", "La", "La", "O", "O", "O", "O", "O", "O", "O", "O", "O", "O", "O", "O", "La", "La", "Sc", "Sc", "Sc", "Sc", "La", "La", "O", "O", "O", "O", "O", "O", "Ti", "Ti", "Ti", "Ti", "Ti", "Ti", "Ti", "Ti", "Ti", "Ti", "Ti", "Ti", "Ti", "Ti", "Ti", "Ti", "Ti", "Ti", "Ti", "Ti", "Ti", "Ti", "Ti", "Ti", "Ti", "Ti", "Ti", "Ti", "Ti", "Ti", "Ti", "Ti", "Ti", "Ti", "Ti", "Ti", "Ti", "Ti", "Ti", "Ti", "Ti", "Ti", "Ti", "Ti", "Ti", "Ti", "Ti", "Ti"], "positions_angstrom": [[3.713, 4.114, 5.5], [3.713, 12.186, 5.5], [3.713, 8.003, 5.502], [3.713, 16.075, 5.502], [0.271, 2.022, 5.806], [0.271, 10.094, 5.806], [2.697, 6.058, 6.321], [2.697, 14.129, 6.321], [5.529, 0.083, 6.372], [5.529, 8.155, 6.372], [5.529, 3.96, 6.371], [5.529, 12.032, 6.371], [2.684, 2.023, 6.149], [2.684, 10.094, 6.149], [0.149, 6.058, 6.53], [0.149, 14.13, 6.53], [1.631, 3.757, 7.514], [1.631, 11.828, 7.514], [1.63, 0.295, 7.516], [1.63, 8.366, 7.516], [4.666, 3.684, 8.126], [4.666, 11.755, 8.126], [4.666, 0.357, 8.128], [4.666, 8.428, 8.128], [3.124, 6.056, 8.607], [3.124, 14.128, 8.607], [0.253, 2.021, 9.157], [0.253, 10.093, 9.157], [2.876, 16.142, 9.166], [2.876, 8.07, 9.166], [2.877, 4.042, 9.165], [2.877, 12.114, 9.165], [5.584, 6.056, 9.18], [5.584, 14.127, 9.18], [2.703, 2.02, 9.693], [2.703, 10.092, 9.693], [1.18, 4.453, 10.339], [1.18, 12.525, 10.339], [1.18, 7.654, 10.339], [1.18, 15.725, 10.339], [4.056, 4.45, 10.865], [4.079, 12.552, 10.848], [4.048, 7.678, 10.868], [4.069, 15.746, 10.868], [5.612, 2.019, 11.486], [5.622, 10.079, 11.464], [2.647, 6.067, 11.921], [2.656, 14.157, 11.883], [5.759, 16.141, 12.056], [5.763, 8.063, 12.025], [5.75, 4.049, 12.008], [5.756, 12.095, 11.999], [3.116, 2.009, 12.08], [3.089, 10.018, 12.065], [0.19, 6.051, 12.502], [0.211, 14.111, 12.577], [1.668, 3.573, 13.258], [1.622, 11.613, 13.352], [1.663, 0.448, 13.316], [1.668, 8.531, 13.286], [4.488, 3.634, 13.682], [4.505, 11.553, 13.566], [4.495, 0.529, 13.646], [4.491, 8.442, 13.641], [2.996, 6.061, 14.256], [3.188, 14.122, 14.166], [5.991, 2.076, 14.716], [5.875, 10.015, 14.771], [2.951, -0.069, 14.945], [2.895, 7.993, 14.995], [2.851, 4.186, 14.867], [3.008, 12.224, 14.733], [5.56, 6.066, 14.881], [5.722, 14.028, 14.935], [2.476, 1.689, 16.093], [3.423, 9.743, 16.113], [1.064, 4.271, 16.129], [1.793, 12.389, 16.339], [1.027, 7.909, 16.099], [1.397, 15.324, 16.126], [2.019, 9.003, 17.633], [5.004, 8.638, 17.394], [3.568, 11.401, 17.467], [2.21, 14.075, 17.508], [6.387, 11.57, 17.696], [4.827, 14.426, 17.821], [4.048, 17.186, 17.615], [2.466, 19.556, 17.513], [6.87, 16.84, 17.476], [5.415, 19.788, 17.59], [3.957, 22.208, 17.765], [7.021, 22.396, 17.575], [3.566, 7.882, 19.73], [6.425, 7.874, 19.757], [5.03, 10.368, 19.695], [3.7, 13.096, 19.77], [2.207, 10.644, 19.821], [6.605, 13.32, 19.817], [5.416, 16.084, 19.804], [3.888, 18.767, 19.792], [2.549, 15.852, 19.664], [6.829, 18.537, 19.694], [5.359, 21.34, 19.845], [2.365, 21.195, 19.79], [2.332, 8.964, 22.111], [5.22, 8.964, 22.111], [3.776, 11.654, 22.111], [2.332, 14.344, 22.111], [6.664, 11.654, 22.111], [5.22, 14.344, 22.111], [3.776, 17.035, 22.111], [2.332, 19.725, 22.111], [6.664, 17.035, 22.111], [5.22, 19.725, 22.111], [3.776, 22.416, 22.111], [6.664, 22.416, 22.111], [3.776, 8.067, 24.424], [6.664, 8.067, 24.424], [5.22, 10.757, 24.424], [3.776, 13.448, 24.424], [2.332, 10.757, 24.424], [6.664, 13.448, 24.424], [5.22, 16.138, 24.424], [3.776, 18.828, 24.424], [2.332, 16.138, 24.424], [6.664, 18.828, 24.424], [5.22, 21.519, 24.424], [2.332, 21.519, 24.424]]}, "notes_on_the_results": {"warnings": ["The ceramic's top, from which the height is taken, is at its highest O, and 0.65 Å above the bare face's. Of the atoms in its outer 1 Å, 6 of 6 O have risen by 0.41 to 0.73 Å, 2 of 4 Sc have risen by 0.12 to 0.17 Å and 2 of 4 La have sunk by 0.25 to 0.30 Å. The rest have kept their heights within 0.1 Å."]}, "run_times": ["search of a film's placings with PET-MAD (128 atoms): 127 s on 16 vCPUs (AMD EPYC).", "r²SCAN+rVV10 relaxation of a slab, 6 runs (48 to 128 atoms): 33 to 1,772 s each on 16 vCPUs (AMD EPYC, Intel Xeon).", "r²SCAN+rVV10 levels of a slab (128 atoms): 161 s on 16 vCPUs (Intel Xeon)."]}